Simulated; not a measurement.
{"formula": "Ti6Ge5", "space_group": "Ibam", "property": "vacancy", "of": {"defect": "Ti vacancy", "site": ["Ti", "8g", 0, 0.3086, 0.25], "charge": 0}, "method": {"name": "r²SCAN supercell, relaxed in a fixed cell", "program": "dft", "known_error": "In 25 pure metals the vacancy's energy was 0.3 eV from the measured one on average and up to 1.1 eV off; no alloy or metallic compound was checked, and of magnetic compounds only two oxides, whose O vacancies were 0.3 and 0.9 eV too high."}, "notes": ["It is in a supercell of 66 atoms that repeats every 9.5 Å.", "In the compound the chemical potential of Ti is at most its element's, and wherever it is lower, the vacancy costs less by as much.", "An element's sites are numbered in the order in which the structure lists them."], "caution": "Some of these results are doubtful; see the notes after them.", "structure": {"cell": {"a": 7.933, "b": 16.88, "c": 5.21}, "sites": [["Ti", "8g", 0, 0.3086, 0.25], ["Ti", "8j", 0.1132, 0.142, 0], ["Ti", "8j", 0.242, 0.4372, 0], ["Ge", "4a", 0, 0, 0.25], ["Ge", "8j", 0.0974, 0.5678, 0], ["Ge", "8j", 0.2005, 0.7892, 0]], "relaxed_in": "r²SCAN", "starting_structure": "a measured one from the Crystallography Open Database"}, "values": {"formation_energy_with_its_atom_put_in_its_element_eV": 2.11, "the_same_with_no_atom_moved_eV": 2.36, "element_as": "ω-Ti (space group P6/mmm, lower in r²SCAN than its usual form)", "change_of_net_moment_muB": null}, "ground_state": {"method": "r²SCAN", "program": "dft", "energy_above_hull_meV_per_atom": 15, "magnetic_order": "none"}, "notes_on_the_results": {"notes": ["Of the sites that DFT relaxed, the cheapest is Ti1.", "Relaxing moves the nearest atoms: 6 Ge by 0.07 Å inwards on average; 2 Ti by 0.10 Å inwards on average.", "A learned potential (PET-OMat) gave DFT its first guesses, and found no other low minimum by pushing the atoms around this vacancy. Also relaxed: Ti3, 0.43 eV higher (its largest move is Ge's 0.18 Å); Ti2, 0.49 eV higher (its largest move is Ge's 0.28 Å). That comparison is only on the relaxation's coarser k-points.", "It came out with a moment of 1.1 μB, which isn't settled, since r²SCAN gives false moments to some non-magnetic metals."]}, "run_times": {"this_property": ["The learned potential PET-OMat, relaxations of a supercell with a vacancy (65 atoms, 3 defect positions): 28 s on 16 vCPUs (Intel Xeon).", "r²SCAN relaxation in a fixed cell, 5 runs (18 k-points, 4 steps): from 62 s (66 atoms) to 3.3 min (65 atoms, spin-polarised) on 16 vCPUs (AMD EPYC), summing to 8.6 min.", "r²SCAN single point, 10 runs: from 39 s (22 atoms, 432 k-points) to 2.9 min (65 atoms, 18 k-points, spin-polarised) on 16 vCPUs (AMD EPYC), summing to 20 min.", "r²SCAN single point (22 atoms, 54 k-points): 18 s on 4 vCPUs (AMD EPYC).", "r²SCAN single point (65 atoms, 144 k-points, spin-polarised): 8.4 min on 32 vCPUs (AMD EPYC).", "Together these used 12 vCPU-hours.", "Its runs, timed or not, include those on the perfect crystal, but not any shared ones behind its element's energy."]}}